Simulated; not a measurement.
{"formula": "Zr2TiAuN", "space_group": "P4/mmm", "property": "plasma frequency and Fermi velocity", "method": {"name": "r²SCAN", "program": "The DFT code and BoltzTraP2 26.3.1", "known_error": "In our tests on 28 metals, its plasma frequencies missed the measured ones by 13% in the median and were mostly too high, most of all in the magnets Fe and FeSn, at 1.7 and 2.6 times the measured."}, "notes": ["BoltzTraP2 interpolated the bands from 224 irreducible k-points. The sums over the Fermi surface are at 300 K, without spin–orbit coupling, averaged over magnetic domains. The plasma frequency is Drude's, unscreened. All electrons are taken to have one mean free path λ, which isn't calculated. Correlations that make electrons heavier are left out.", "These are the figures of the magnetic order that is given, and can change much with that order.", "The remaining notes are on the crystal's structure and ground state.", "r²SCAN can give a metal moments that are too large, or that the real one lacks, and can choose the wrong order."], "structure": {"cell": {"a": 4.478, "c": 4.094}, "sites": [["Zr", "2e", 0, 0.5, 0.5], ["Ti", "1a", 0, 0, 0], ["Au", "1c", 0.5, 0.5, 0], ["N", "1b", 0, 0, 0.5]], "relaxed_in": "r²SCAN", "starting_structure": "a calculated one from the Alexandria database"}, "values": {"plasma_frequency_eV": 3.02, "rms_fermi_velocity_1e5_m_per_s": 3.62, "resistivity_times_mean_free_path_1e-16_ohm_m2": 22.4, "lowest_plasma_frequency_eV": 2.84, "highest_plasma_frequency_eV": 3.1, "resistivity_times_mean_free_path_along_best_axis_1e-16_ohm_m2": 21.6, "resistivity_times_mean_free_path_along_worst_axis_1e-16_ohm_m2": 22.8}, "ground_state": {"method": "r²SCAN", "program": "dft", "energy_above_hull_meV_per_atom": 35, "magnetic_order": "antiferromagnetic"}, "notes_on_the_results": {"notes": ["The plasma frequency is 3.10 eV in the ab plane and 2.84 along c, with a root mean square of 3.02. On their own k-mesh, these sums have 0.44 states per eV and atom at the Fermi level.", "The resistivity times λ is 22.8 × 10⁻¹⁶ Ω m² in the ab plane and 21.6 along c, with a harmonic mean of 22.4."]}, "run_times": {"this_property": ["r²SCAN single point with band energies, 3 runs (10 atoms, 512 k-points, spin-polarised): from 23 s (bands at 92 k-points) to 37 s (bands at 320 k-points) on 16 vCPUs (AMD EPYC), summing to 89 s.", "BoltzTraP2, band interpolation and Boltzmann transport, 2 runs (10 atoms, 14 bands): 6 s (92 irreducible k-points) and 8 s (224 irreducible k-points) on 4 vCPUs (Intel Xeon).", "Together these used 25 vCPU-minutes."]}}